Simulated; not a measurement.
{"fragment": "HI", "formula": "HI", "covered_by": "Cl*, 7 in the cell, or 7.0 a nm²", "face": "Rh(111)", "about": "Part of a network of reactions for the thermal atomic layer deposition of Rh on itself. The slab was cut from the crystal at rev-vdW-DF2's lattice (a = 3.811 Å), and is 6.6 Å thick, with its lowest 50% of atoms held. In rev-vdW-DF2's tests of this slab with Cl, CO and an adatom, a finer k-mesh than the energies' moved an energy of adsorption by up to 0.01 eV (0.6%), a wider cell (where the site was the same) by 0.04 eV (2.1%), and more held layers by 0.06 eV (3.0%), where the percentages are of those energies' mean size. The clean slab has no moment in rev-vdW-DF2, but r²SCAN+rVV10 has a magnetic state that is 3 meV an atom lower, which isn't used.", "method": "Plane-wave PAW DFT in our DFT code. rev-vdW-DF2 made the structures and vibrations, from starts that learned potentials proposed, and r²SCAN+rVV10, optB88-vdW and RPBE are single points on those structures. optB88-vdW is close kin to rev-vdW-DF2, so their agreement shows little. RPBE has no dispersion, so it binds large fragments too weakly, to the slab and to each other. A star marks what is adsorbed. Energies are electronic, with no zero-point energy unless they say so. PET-MAD ran with D3 dispersion. The slab is Rh64, with its lowest 32 atoms held, in a cell of 1.01 nm² by 25 Å, with a dipole correction. Its k-mesh is 2×2 shifted for structures and 3×3 shifted for energies, which are extrapolated from a Gaussian smearing of 0.2 eV. Each energy had a search for lower electronic states. rev-vdW-DF2's also tested for a magnet, and the other methods have spin only where it found one. In a bond or a structure the slab's atoms are marked (s) and the layer's (l), and z is from the slab's highest atom under the layer alone. Atoms count as bonded within 1.22 times the sum of their covalent radii plus 0.1 Å, and hollows of different stacking aren't told apart. Wavenumbers are with the slab held still, so by the reduced mass the stretch of a bond to one of its atoms is too low, by up to about half where that atom is much the lighter. The layer is held still too, so the stretch of a heavy atom's bond to one of its light atoms can be several times too low. The layer's copies are spectators, and whatever the equation names is added to them. Every structure has that same count, which stay whole on the slab but are arranged anew, and its energy is taken against the layer alone, as its own search arranged it, which needn't be the lowest way. What is added can squeeze the spectators into the rest of a small cell, which can cost more than on a wide face at this coverage. Only a metal atom that is added, bare or in a complex, may bond to spectators, and not if one of its ligands is their like. Any other bond to one counts as another species, and so as another step. Whether such a layer would form, or last at a process's temperature, isn't tested here.", "the_layer_alone_in_rev-vdW-DF2": {"copies_by_their_bonds": {"Cl to 2 Rh": 5, "Cl to 3 Rh": 2}}, "known_errors": ["Against 9 binding energies of H, O and small molecules on Ru, Rh and Ir, derived from measurements, the mean absolute error was 0.33 eV (29% of the mean size) in rev-vdW-DF2, 0.49 (43%) in r²SCAN+rVV10, 0.33 (29%) in optB88-vdW and 0.29 (25%) in RPBE. In rev-vdW-DF2, all of them were too strong. RPBE's error is mostly that of NH₃ and two alkanes, which it binds too weakly or not at all. In rev-vdW-DF2, 7 differences between them of over 0.2 eV (0.61 on average) were 25% off, and 100% had the right sign. So rev-vdW-DF2 missed our pass mark (0.2 eV and 25%, with differences under 50% off and 85% right in sign). Trends between faces are barely tested. No measured case had a halogen, a precursor or a large ligand, or was on Mo or a compound.", "That check is of clean faces. Among spectators only two values were checked, water's binding among O on Ru and CO's barrier to burning among O on Rh (with 0.44 of a layer, against the measured 0.5), and the mean absolute error was 0.18 eV (20% of the mean size) in rev-vdW-DF2, 0.33 (37%) in r²SCAN+rVV10, 0.18 (21%) in optB88-vdW and 0.27 (30%) in RPBE. These are too few for a pass.", "A lower arrangement may exist. A fragment that is no step's reactant has seldom had such a start.", "Of 161 random states and tops on covered faces, a search twice as long from another seed found one lower by over 0.1 eV for 29 (18%), by 1.12 eV at most, and only a higher one for 25. It found one for 1 of the 2 that had none.", "In 14 random cases with no spin in the narrower cells, VASP's r²SCAN+rVV10 gave the saddles' heights over their two ends within 0.008 eV of this program's on average (1.0% of their mean size), and 0.04 eV at worst."], "search": "The learned potential PET-MAD relaxed 72 starts, and then 48 changes to the lowest. One more had DFT's state on the clean face, held while the spectators settled. Some were set aside, as it broke up (17 starts); it bonded to a spectator (16 starts). Another learned potential relaxed the lowest again. DFT relaxed 6 of the proposed structures.", "reaction": "HI(g) → HI*", "its_energy_eV": {"covered": {"rev-vdW-DF2": -0.37, "r²SCAN+rVV10": -0.46, "optB88-vdW": -0.43, "RPBE": 0.51, "range": "0.97 eV, 219% of their mean size (0.09 eV without RPBE)", "signs": "differ, but only by RPBE's"}, "clean": {"rev-vdW-DF2": -0.76, "r²SCAN+rVV10": -0.9, "optB88-vdW": -0.77, "RPBE": -0.15}}, "rise_from_the_clean_face_eV": {"rev-vdW-DF2": 0.39, "r²SCAN+rVV10": 0.44, "optB88-vdW": 0.34, "RPBE": 0.66, "range": "0.32 eV, 70% of their mean size (0.10 eV without RPBE)", "signs": "agree"}, "in_rev-vdW-DF2": {"bonded": "I to 1 Rh", "bonded_on_the_clean_face": "I to 1 Rh", "bonds_to_the_slab_Å": {"I1–Rh(s)": [2.67]}, "own_bonds_Å": {"I1–H2": 1.68}, "bader_charge_e": 0.26, "bader_charges_e": {"I1": 0.23, "H2": 0.03}, "work_function_eV": {"the_layer_alone": 5.65, "with_it": 5.43}, "wavenumbers_cm-1": "43 56 98 321 472 1799", "to_the_nearest_spectators_Å": ["H2–Cl(l) 2.17", "I1–Cl(l) 3.59", "I1–Cl(l) 3.83"], "structure_Å": "I1 0.00 0.00 2.70; H2 -1.52 0.69 2.87; Rh(s) -0.11 -0.01 0.04; Cl(l) -3.48 1.11 2.03; Cl(l) 2.56 -2.41 1.98; Cl(l) -2.86 -2.45 1.98"}, "doubts": ["Some of these results are doubtful; see the notes after them."], "notes_on_the_results": {"doubts": ["In rev-vdW-DF2 1 of 6 starts of HI* didn't stay as they were. The lowest of those bonded to a spectator, or changed or pushed off one, 0.21 eV below the given state, which may be short-lived.", "In rev-vdW-DF2 1 of 2 starts of HI* on the clean face didn't stay as they were. The lowest of those became H* + I*, 1.99 eV below the given state, which may be short-lived."]}, "run_times": ["a search for a fragment's layers with the learned potential PET-MAD (80 atoms): 1,320 s on 16 vCPUs (AMD EPYC).", "anneals by molecular dynamics, and relaxations with a learned potential, and not DFT (71 atoms): 82 s on one shared H100.", "relaxations with a learned potential, and not DFT, 2 runs (71 to 73 atoms): 1 to 2 s each on one shared H100.", "rev-vdW-DF2 relaxation of a slab in our DFT code, 10 runs (71 to 73 atoms): 32 to 233 s each on 16 vCPUs (AMD EPYC, Intel Xeon).", "rev-vdW-DF2 single point on a slab in our DFT code, with a search for lower electronic states, 4 runs (71 to 73 atoms): 25 to 545 s each on 16 vCPUs (AMD EPYC, Intel Xeon).", "a search for a fragment's poses with the learned potential PET-MAD (66 atoms): 242 s on 16 vCPUs (AMD EPYC).", "a search for a fragment's poses among spectators with the learned potential PET-MAD (73 atoms): 371 s on 16 vCPUs (Intel Xeon).", "a search for spectators' places around a held fragment with the learned potential PET-MAD (73 atoms): 112 s on 16 vCPUs (Intel Xeon).", "r²SCAN+rVV10 single point on a slab in our DFT code, with a search for lower electronic states, 2 runs (71 to 73 atoms): 118 to 319 s each on 16 vCPUs (AMD EPYC, Intel Xeon).", "optB88-vdW single point on a slab in our DFT code, with a search for lower electronic states, 2 runs (71 to 73 atoms): 50 to 55 s each on 16 vCPUs (AMD EPYC).", "RPBE single point on a slab in our DFT code, with a search for lower electronic states, 2 runs (71 to 73 atoms): 26 to 136 s each on 16 vCPUs (AMD EPYC, Intel Xeon).", "rev-vdW-DF2 force constants of an adsorbate by finite differences in our DFT code (73 atoms): 251 s on 16 vCPUs (AMD EPYC)."]}